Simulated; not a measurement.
{"material": "Ba(110) on Ti-ended TiB₂(0001) (aluminium diboride structure)", "family": "metal films on borides", "design": {"metal": "Ba(110)", "substrate": "TiB2(0001):Ti"}, "interface": "Ba(110) on Ti-ended TiB₂(0001) (aluminium diboride structure)", "metal_structure": "bcc", "model": "A clean film on a clean face, at 0 K. It is strained to a common cell with at least six of its atoms to a layer, and never to a smaller one or a multiple of that, even where the two lattices match, so it usually meets the face at many different sites. The work of adhesion is the work to part them, or twice the metal's surface energy if that is less. The contact angle follows from it by the Young–Dupré equation.", "method": "r²SCAN+rVV10 with PAW at 450 eV, in the DFT code. The learned potential PET-MAD searched for the face's reconstruction and the film's placing, and DFT relaxed the lowest that it found, with the ceramic's lower half held and the film's outer layers rigid. There is no dipole correction. Each material's crystal and surface energy, and an insulator's band edges, were calculated once beforehand, and aren't among this design's timed runs.", "check_against_measurements": {"summary": "The work of adhesion was compared with published wetting, mostly read at second hand (Samsonov 1973, Passerone 2006 and 2007, and others). Nearly all is of liquid drops, whose works were divided by 0.78, the median ratio of the liquids' measured tensions to the calculated surface energies. On 18 pairs, changes were 1.21 J/m² off, against 1.36 for predicting none. All 18 were calculated to wet fully, though 13 were measured at over 90°, perhaps on oxidised faces. Each value is then twice the metal's surface energy, whatever the substrate. With one disputed pair, Cu on TiB₂, the method is no better than predicting no change. The height is unchecked. Those pairs are all on TiB₂, ZrB₂ and HfB₂, so the other borides are unchecked, as are films of Sb, Bi and compounds.", "properties": {"work of adhesion": {"bar": "missed, with an error in a change of 1.21 J/m² where at most 0.45 was allowed, and 55% of signs right where 80% were needed", "least_change_taken_as_resolved": "1.3 J/m²"}}}, "work_of_adhesion_J_per_m2": 0.8, "work_to_part_J_per_m2": 1.98, "work_to_part_before_sides_relax_J_per_m2": 2.01, "work_to_part_by_PET_MAD_J_per_m2": 1.84, "given_back_as_sides_relax_J_per_m2": {"film": 0.03, "ceramic": 0.01}, "contact_angle_degrees": 0, "metal_surface_energy_J_per_m2": 0.4, "ceramic_surface_energy_mean_of_both_faces_J_per_m2": 4.68, "first_layer_above_highest_ceramic_atom_angstrom": 2.99, "first_layer_to_nearest_ceramic_atom": {"Ba–Ti": {"least_angstrom": 3.06, "mean_angstrom": 3.24, "film_atoms": 6, "film_atoms_near_the_least": 6, "near_means_within_angstrom": 0.35}, "Ba–B": {"least_angstrom": 4.53, "mean_angstrom": 4.65, "film_atoms": 6, "film_atoms_near_the_least": 6, "near_means_within_angstrom": 0.35}}, "in_the_top_angstrom_of_a_cell_of_the_bare_face": "1 Ti", "area_angstrom2": 102.9, "film_principal_strains": [0.0169, -0.0498], "angle_as_laid_between_film_shortest_in_plane_bond_and_face_shortest_repeat_degrees": 12.2, "k_mesh": [3, 2, 1], "structure_relaxed_by_PET_MAD": {"cell_angstrom": [[6.045, 5.235, 0.0], [-10.579, 7.853, 0.0], [0.0, 0.0, 32.861]], "elements": ["Ti", "Ti", "Ti", "Ti", "Ti", "Ti", "Ti", "Ti", "Ti", "Ti", "Ti", "Ti", "Ti", "B", "B", "B", "B", "B", "B", "B", "B", "B", "B", "B", "B", "B", "B", "B", "B", "B", "B", "B", "B", "B", "B", "B", "B", "B", "B", "Ti", "Ti", "Ti", "Ti", "Ti", "Ti", "Ti", "Ti", "Ti", "Ti", "Ti", "Ti", "Ti", "B", "B", "B", "B", "B", "B", "B", "B", "B", "B", "B", "B", "B", "B", "B", "B", "B", "B", "B", "B", "B", "B", "B", "B", "B", "B", "Ti", "Ti", "Ti", "Ti", "Ti", "Ti", "Ti", "Ti", "Ti", "Ti", "Ti", "Ti", "Ti", "B", "B", "B", "B", "B", "B", "B", "B", "B", "B", "B", "B", "B", "B", "B", "B", "B", "B", "B", "B", "B", "B", "B", "B", "B", "B", "Ba", "Ba", "Ba", "Ba", "Ba", "Ba", "Ba", "Ba", "Ba", "Ba", "Ba", "Ba", "Ba", "Ba", "Ba", "Ba", "Ba", "Ba", "Ba", "Ba", "Ba", "Ba", "Ba", "Ba"], "positions_angstrom": [[-7.533, 7.847, 13.458], [-6.04, 10.486, 13.467], [-6.044, 5.233, 13.384], [-4.526, 7.834, 13.441], [-3.009, 10.484, 13.46], [-3.027, 5.229, 13.461], [-1.521, 7.871, 13.444], [-1.501, 2.619, 13.417], [0.005, 5.224, 13.466], [1.498, 7.863, 13.46], [-10.584, 7.854, 13.421], [1.507, 2.6, 13.456], [3.036, 5.26, 13.45], [-7.559, 6.114, 11.854], [-6.042, 8.731, 11.874], [-0.002, 8.722, 11.852], [-4.528, 6.11, 11.851], [-3.024, 8.73, 11.867], [-3.026, 3.493, 11.866], [-1.511, 6.108, 11.879], [4.533, 6.11, 11.849], [0.004, 3.493, 11.863], [1.51, 6.11, 11.878], [-4.531, 11.344, 11.865], [-9.061, 8.728, 11.867], [3.023, 3.494, 11.88], [-6.042, 6.987, 11.851], [-4.532, 9.603, 11.879], [-4.53, 4.361, 11.855], [-3.021, 6.98, 11.867], [-1.517, 9.599, 11.851], [-1.511, 4.366, 11.866], [-0.002, 6.98, 11.877], [0.005, 1.748, 11.851], [1.513, 4.364, 11.88], [3.018, 6.983, 11.865], [-9.062, 6.983, 11.867], [-7.552, 9.6, 11.878], [4.532, 4.364, 11.862], [-7.554, 7.858, 10.266], [-6.045, 10.472, 10.271], [-6.045, 5.236, 10.267], [-4.532, 7.857, 10.268], [-3.024, 10.473, 10.266], [-3.02, 5.236, 10.267], [-1.512, 7.852, 10.268], [-1.511, 2.621, 10.268], [0.001, 5.237, 10.27], [1.51, 7.852, 10.266], [0.002, 0.001, 10.267], [1.515, 2.62, 10.269], [3.02, 5.236, 10.27], [-7.556, 6.108, 8.652], [-6.045, 8.725, 8.652], [-0.0, 8.725, 8.652], [-4.534, 6.108, 8.652], [-3.022, 8.725, 8.652], [-3.022, 3.49, 8.652], [-1.511, 6.108, 8.652], [4.534, 6.108, 8.652], [-0.0, 3.49, 8.652], [1.511, 6.108, 8.652], [-4.534, 11.343, 8.652], [-9.068, 8.725, 8.652], [3.022, 3.49, 8.652], [-6.045, 6.98, 8.652], [-4.534, 9.598, 8.652], [-4.534, 4.363, 8.652], [-3.022, 6.98, 8.652], [-1.511, 9.598, 8.652], [-1.511, 4.363, 8.652], [0.0, 6.98, 8.652], [0.0, 1.745, 8.652], [1.511, 4.363, 8.652], [3.023, 6.98, 8.652], [-9.068, 6.98, 8.652], [-7.556, 9.598, 8.652], [4.534, 4.363, 8.652], [-7.556, 7.853, 6.996], [-6.045, 10.47, 6.996], [-6.045, 5.235, 6.996], [-4.534, 7.853, 6.996], [-3.022, 10.47, 6.996], [-3.022, 5.235, 6.996], [-1.511, 7.853, 6.996], [-1.511, 2.618, 6.996], [-0.0, 5.235, 6.996], [1.511, 7.853, 6.996], [0.0, 0.0, 6.996], [1.511, 2.618, 6.996], [3.022, 5.235, 6.996], [-7.556, 6.108, 5.5], [-6.045, 8.725, 5.5], [-0.0, 8.725, 5.5], [-4.534, 6.108, 5.5], [-3.022, 8.725, 5.5], [-3.022, 3.49, 5.5], [-1.511, 6.108, 5.5], [4.534, 6.108, 5.5], [-0.0, 3.49, 5.5], [1.511, 6.108, 5.5], [-4.534, 11.343, 5.5], [-9.068, 8.725, 5.5], [3.022, 3.49, 5.5], [-6.045, 6.98, 5.5], [-4.534, 9.598, 5.5], [-4.534, 4.363, 5.5], [-3.022, 6.98, 5.5], [-1.511, 9.598, 5.5], [-1.511, 4.363, 5.5], [0.0, 6.98, 5.5], [0.0, 1.745, 5.5], [1.511, 4.363, 5.5], [3.023, 6.98, 5.5], [-9.068, 6.98, 5.5], [-7.556, 9.598, 5.5], [4.534, 4.363, 5.5], [3.614, 7.922, 16.676], [8.421, 9.2, 16.653], [0.109, 10.549, 16.619], [4.962, 11.861, 16.668], [-3.448, 13.137, 16.655], [1.353, 14.428, 16.633], [6.04, 8.578, 20.26], [4.762, 4.666, 20.268], [2.517, 11.191, 20.242], [1.234, 7.268, 20.269], [-1.004, 13.819, 20.257], [-2.291, 9.901, 20.238], [3.641, 7.953, 23.819], [8.427, 9.262, 23.819], [0.115, 10.57, 23.819], [4.9, 11.879, 23.819], [-3.412, 13.188, 23.819], [1.374, 14.497, 23.819], [6.034, 8.607, 27.361], [4.774, 4.681, 27.361], [2.508, 11.225, 27.361], [1.248, 7.298, 27.361], [-1.019, 13.842, 27.361], [-2.278, 9.916, 27.361]]}, "structure_relaxed_by_DFT": {"cell_angstrom": [[6.045, 5.235, 0.0], [-10.579, 7.853, 0.0], [0.0, 0.0, 32.861]], "elements": ["Ti", "Ti", "Ti", "Ti", "Ti", "Ti", "Ti", "Ti", "Ti", "Ti", "Ti", "Ti", "Ti", "B", "B", "B", "B", "B", "B", "B", "B", "B", "B", "B", "B", "B", "B", "B", "B", "B", "B", "B", "B", "B", "B", "B", "B", "B", "B", "Ti", "Ti", "Ti", "Ti", "Ti", "Ti", "Ti", "Ti", "Ti", "Ti", "Ti", "Ti", "Ti", "B", "B", "B", "B", "B", "B", "B", "B", "B", "B", "B", "B", "B", "B", "B", "B", "B", "B", "B", "B", "B", "B", "B", "B", "B", "B", "Ti", "Ti", "Ti", "Ti", "Ti", "Ti", "Ti", "Ti", "Ti", "Ti", "Ti", "Ti", "Ti", "B", "B", "B", "B", "B", "B", "B", "B", "B", "B", "B", "B", "B", "B", "B", "B", "B", "B", "B", "B", "B", "B", "B", "B", "B", "B", "Ba", "Ba", "Ba", "Ba", "Ba", "Ba", "Ba", "Ba", "Ba", "Ba", "Ba", "Ba", "Ba", "Ba", "Ba", "Ba", "Ba", "Ba", "Ba", "Ba", "Ba", "Ba", "Ba", "Ba"], "positions_angstrom": [[-7.547, 7.859, 13.448], [-6.052, 10.472, 13.426], [-6.048, 5.229, 13.389], [-4.522, 7.832, 13.412], [-3.022, 10.477, 13.441], [-3.022, 5.236, 13.451], [-1.525, 7.871, 13.41], [-1.493, 2.63, 13.401], [0.009, 5.23, 13.425], [1.505, 7.85, 13.45], [-10.597, 7.838, 13.411], [1.513, 2.602, 13.423], [3.019, 5.259, 13.417], [-7.559, 6.109, 11.892], [-6.045, 8.724, 11.893], [0.002, 8.723, 11.886], [-4.532, 6.107, 11.886], [-3.025, 8.727, 11.886], [-3.022, 3.492, 11.893], [-1.51, 6.107, 11.89], [4.534, 6.108, 11.886], [0.002, 3.493, 11.888], [1.511, 6.112, 11.891], [-4.534, 11.34, 11.89], [-9.066, 8.722, 11.889], [3.022, 3.49, 11.888], [-6.047, 6.982, 11.887], [-4.535, 9.598, 11.889], [-4.531, 4.361, 11.893], [-3.02, 6.978, 11.888], [-1.513, 9.598, 11.884], [-1.512, 4.366, 11.89], [0.0, 6.981, 11.892], [0.002, 1.744, 11.887], [1.513, 4.364, 11.888], [3.022, 6.984, 11.888], [-9.068, 6.98, 11.893], [-7.556, 9.596, 11.893], [4.532, 4.361, 11.889], [-7.557, 7.853, 10.272], [-6.046, 10.469, 10.273], [-6.045, 5.235, 10.271], [-4.534, 7.854, 10.271], [-3.023, 10.472, 10.272], [-3.022, 5.234, 10.272], [-1.511, 7.852, 10.271], [-1.511, 2.619, 10.271], [0.001, 5.237, 10.273], [1.512, 7.854, 10.272], [0.001, -0.001, 10.271], [1.512, 2.617, 10.272], [3.022, 5.236, 10.272], [-7.556, 6.108, 8.652], [-6.045, 8.725, 8.652], [0.0, 8.725, 8.652], [-4.534, 6.108, 8.652], [-3.022, 8.725, 8.652], [-3.022, 3.49, 8.652], [-1.511, 6.108, 8.652], [4.534, 6.108, 8.652], [0.0, 3.49, 8.652], [1.511, 6.108, 8.652], [-4.534, 11.343, 8.652], [-9.068, 8.725, 8.652], [3.022, 3.49, 8.652], [-6.045, 6.98, 8.652], [-4.534, 9.598, 8.652], [-4.534, 4.363, 8.652], [-3.022, 6.98, 8.652], [-1.511, 9.598, 8.652], [-1.511, 4.363, 8.652], [0.0, 6.98, 8.652], [0.0, 1.745, 8.652], [1.511, 4.363, 8.652], [3.023, 6.98, 8.652], [-9.068, 6.98, 8.652], [-7.556, 9.598, 8.652], [4.534, 4.363, 8.652], [-7.556, 7.853, 6.996], [-6.045, 10.47, 6.996], [-6.045, 5.235, 6.996], [-4.534, 7.853, 6.996], [-3.022, 10.47, 6.996], [-3.022, 5.235, 6.996], [-1.511, 7.853, 6.996], [-1.511, 2.618, 6.996], [0.0, 5.235, 6.996], [1.511, 7.853, 6.996], [0.0, 0.0, 6.996], [1.511, 2.618, 6.996], [3.022, 5.235, 6.996], [-7.556, 6.108, 5.5], [-6.045, 8.725, 5.5], [0.0, 8.725, 5.5], [-4.534, 6.108, 5.5], [-3.022, 8.725, 5.5], [-3.022, 3.49, 5.5], [-1.511, 6.108, 5.5], [4.534, 6.108, 5.5], [0.0, 3.49, 5.5], [1.511, 6.108, 5.5], [-4.534, 11.343, 5.5], [-9.068, 8.725, 5.5], [3.022, 3.49, 5.5], [-6.045, 6.98, 5.5], [-4.534, 9.598, 5.5], [-4.534, 4.363, 5.5], [-3.022, 6.98, 5.5], [-1.511, 9.598, 5.5], [-1.511, 4.363, 5.5], [0.0, 6.98, 5.5], [0.0, 1.745, 5.5], [1.511, 4.363, 5.5], [3.023, 6.98, 5.5], [-9.068, 6.98, 5.5], [-7.556, 9.598, 5.5], [4.534, 4.363, 5.5], [3.594, 7.907, 16.456], [8.482, 9.193, 16.444], [0.096, 10.591, 16.449], [4.974, 11.826, 16.396], [-3.42, 13.185, 16.468], [1.46, 14.461, 16.406], [6.041, 8.605, 20.192], [4.779, 4.689, 20.211], [2.536, 11.214, 20.186], [1.229, 7.3, 20.214], [-0.982, 13.846, 20.194], [-2.282, 9.926, 20.197], [3.642, 7.951, 23.784], [8.428, 9.26, 23.784], [0.116, 10.569, 23.784], [4.902, 11.878, 23.784], [-3.41, 13.186, 23.784], [1.375, 14.495, 23.784], [6.035, 8.606, 27.326], [4.776, 4.679, 27.326], [2.509, 11.223, 27.326], [1.249, 7.297, 27.326], [-1.018, 13.841, 27.326], [-2.277, 9.914, 27.326]]}, "work_of_adhesion_is_capped": "The calculated work to part is larger than the metal's own work of cohesion, so the work of adhesion is the latter. The work to part is the interface's, and a margin of under about 0.1 J/m² doesn't settle which would break first.", "run_times": ["search of a film's placings with PET-MAD (141 atoms): 87 s on 16 vCPUs (AMD EPYC).", "r²SCAN+rVV10 relaxation of a slab, 5 runs (24 to 141 atoms): 38 to 371 s each on 16 vCPUs (Intel Xeon)."]}